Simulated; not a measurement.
{"formula": "Rb2K2ZnP2", "space_group": "R-3m", "property": "Bader charges", "method": {"name": "r²SCAN+rVV10, with Bader's analysis of the density", "program": "our DFT code", "known_error": "In our tests on over 100 crystals, our DFT code's and VASP's mean charges of an element differed by 0.01 e in the median, and by about 0.3 e at most, in perchlorates, where our DFT code's match a calculation with all the electrons."}, "notes": ["A Bader charge is not an oxidation state: in a salt it's usually smaller, and in an alloy it also counts how the atoms share the space.", "Our own script averages the atoms' charges, and gives any maximum of the density on a bond between two like atoms of a non-metal or metalloid to those atoms.", "The remaining notes are on the crystal's structure and ground state.", "The gap in r²SCAN+rVV10 is typically 20 to 30% too narrow, by our tests."], "values": {"mean_charges_e": {"Rb": 0.73, "K": 0.76, "Zn": 0.07, "P": -1.52}, "mean_basin_volumes_Å3": {"Rb": 32.5, "K": 25.7, "Zn": 28.1, "P": 48.8}}, "structure": {"cell": {"a": 5.662, "c": 26.936}, "sites": [["Rb", "6c", 0, 0, 0.2078], ["K", "6c", 0, 0, 0.3811], ["Zn", "3a", 0, 0, 0], ["P", "6c", 0, 0, 0.0813]], "relaxed_in": "r²SCAN+rVV10", "starting_structure": "a calculated one, made by putting other elements into a structure from the Materials Project or the Crystallography Open Database and relaxing it with the learned potential PET-OMat"}, "ground_state": {"method": "r²SCAN+rVV10", "program": "our DFT code", "energy_above_hull_meV_per_atom": 1, "magnetic_order": "none"}, "notes_on_the_results": {"notes": ["The basins leave out 3% of the cell, where the density is under 0.001 electrons per bohr³."]}, "run_times": {"this_property": ["Our DFT code, r²SCAN+rVV10 single point with Bader charges (7 atoms, 196 k-points): 28 s on 4 vCPUs (Intel Xeon)."]}}